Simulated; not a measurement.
{"formula": "Sr2BiInSe5", "space_group": "Cmc2_1", "property": "surface energy and band edges", "of": {"face": "(0 2 1)", "terminations": ["Se, with Se at 0.87 Å and Sr at 1.18 Å beneath it as cut", "Se, with Se at 0.15 Å and Sr at 1.13 Å beneath it as cut"]}, "method": {"name": "r²SCAN+rVV10 on a slab", "program": "dft"}, "notes": ["The cut breaks 13.4 Sr–Se (3.15 to 3.48 Å) bonds per nm², for the two new faces together.", "The slab's two sides differ, so its energy and stress are their means, and any pair of numbers is in the order of the terminations.", "The slab is bare and stoichiometric. A learned potential (PET-OMat) chose its cut.", "The values leave out spin–orbit coupling.", "The remaining notes are on the crystal's structure and ground state.", "With spin–orbit coupling a gap in r²SCAN+rVV10 is usually too narrow, so it needn't be nearer the real one than the gap without."], "caution": "Some of these results are doubtful; see the notes after them.", "values": {"mean_surface_energy_J_per_m2": null, "ionisation_energy_eV": null, "electron_affinity_eV": null}, "structure": {"cell": {"a": 4.209, "b": 18.587, "c": 12.927}, "sites": [["Sr", "4a", 0, 0.1114, 0], ["Sr", "4a", 0, 0.1281, 0.3684], ["Bi", "4a", 0, 0.216, 0.6588], ["In", "4a", 0, 0.4441, 0.2399], ["Se", "4a", 0, 0.045, 0.6226], ["Se", "4a", 0, 0.282, 0.0065], ["Se", "4a", 0, 0.3128, 0.3222], ["Se", "4a", 0, 0.3627, 0.6812], ["Se", "4a", 0, 0.494, 0.9143]], "relaxed_in": "r²SCAN+rVV10", "starting_structure": "a calculated one from the Alexandria database", "slab": {"atoms": 54, "thickness_A": 22.6, "surface_cell": {"a": 4.21, "b": 16.06, "gamma": 82.5}}}, "ground_state": {"method": "r²SCAN+rVV10", "program": "dft", "energy_above_hull_meV_per_atom": 0, "magnetic_order": "none"}, "notes_on_the_results": {"notes": ["As cut, the slab has an electric field inside, from a polar cut or from charge that passes between its sides, and it wasn't relaxed. Another termination of this face needn't have one. Such a field tilts a slab's levels, and makes its energy depend on its thickness. So its figures are unreliable, and none is given as a value.", "The remaining notes are on the crystal's structure and ground state.", "Spin–orbit coupling narrows the gap in r²SCAN+rVV10 little, if at all. In our tests on such compounds of Pb, Bi or Po, that gap was typically 20 to 30% narrower than HSE06's, which may itself be too wide."], "on_the_method": {"known_error": "None applies, since it gives no value."}}, "run_times": {"this_property": ["The learned potential PET-OMat, first guess at the structure, which DFT may not use (18 atoms): 10 s on 4 vCPUs (Intel Xeon).", "The learned potential PET-OMat, screening and relaxations of candidate slabs, 4 runs (at most 128 atoms): from 38 s (1 face) to 5.7 min (15 faces) on 16 vCPUs, summing to 9.5 min.", "r²SCAN+rVV10 relaxation in a fixed cell, 7 runs (cell with vacuum): from 20 s (36 atoms, 4 k-points, 6 steps) to 5.0 min (144 atoms, 2 k-points, 9 steps) on 16 vCPUs, summing to 16 min.", "r²SCAN+rVV10 single point, 21 runs: from 15 s (18 atoms, 70 k-points) to 9.1 min (144 atoms, 4 k-points, cell with vacuum) on 16 vCPUs, summing to 49 min.", "r²SCAN+rVV10 single point, 5 runs: from 16 s (36 atoms, 3 k-points, cell with vacuum) to 21 s (18 atoms, 48 k-points) on 4 vCPUs (AMD EPYC), summing to 87 s.", "r²SCAN+rVV10 single point with band energies, 3 runs (cell with vacuum): from 3.0 min (54 atoms, 10 k-points, bands at 21 k-points) to 13 min (144 atoms, 4 k-points, bands at 9 k-points) on 16 vCPUs (Intel Xeon), summing to 26 min.", "r²SCAN+rVV10 single point with band energies, 2 runs (18 atoms, bands at 1 k-point): 11 s (20 k-points) and 19 s (60 k-points) on 4 vCPUs (AMD EPYC).", "HSE06 single point with band energies (18 atoms, 60 k-points, bands at 1 k-point): 33 s on 32 vCPUs (AMD EPYC).", "HSE06 single point, 2 runs (cell with vacuum): 2.0 min (36 atoms, 3 k-points) and 3.8 min (90 atoms, 1 k-point) on 16 vCPUs (Intel Xeon).", "Together these used 29 vCPU-hours.", "These runs were for 7 cuts of its faces together."]}}